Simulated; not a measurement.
{"formula": "Mo2BC", "space_group": "Cmcm", "property": "vacancy", "of": {"defect": "B vacancy", "charge": 0}, "method": {"name": "r²SCAN supercell, relaxed in a fixed cell", "program": "dft", "known_error": "In 25 pure metals the vacancy's energy was 0.3 eV from the measured one on average and up to 1.1 eV off; no alloy or metallic compound was checked, and of magnetic compounds only two oxides, whose O vacancies were 0.3 and 0.9 eV too high."}, "notes": ["It is in a supercell of 72 atoms that repeats every 9.3 Å.", "In the compound the chemical potential of B is at most its element's, and wherever it is lower, the vacancy costs less by as much."], "values": {"formation_energy_with_its_atom_put_in_its_element_eV": 1.01, "the_same_with_no_atom_moved_eV": 1.12, "element_as": "α-rhombohedral B (space group R-3m)", "change_of_net_moment_muB": 0.0}, "structure": {"cell": {"a": 3.098, "b": 17.408, "c": 3.065}, "sites": [["Mo", "4c", 0, 0.0718, 0.25], ["Mo", "4c", 0, 0.3153, 0.25], ["B", "4c", 0, 0.4716, 0.25], ["C", "4c", 0, 0.1914, 0.25]], "relaxed_in": "r²SCAN", "starting_structure": "a calculated one from the Materials Project"}, "ground_state": {"method": "r²SCAN", "program": "dft", "energy_above_hull_meV_per_atom": 63, "magnetic_order": "none"}, "notes_on_the_results": {"notes": ["Relaxing moves the nearest atoms: 2 B by 0.03 Å inwards.", "A learned potential (PET-OMat) gave DFT its first guess, and found no other low minimum by pushing the atoms around this vacancy."]}, "run_times": {"this_property": ["The learned potential PET-OMat, relaxations of a supercell with a vacancy (71 atoms, 1 defect position): 37 s on 16 vCPUs (AMD EPYC).", "r²SCAN relaxation in a fixed cell, 2 runs (3×3×3 k-mesh, 4 steps): 25 s (72 atoms) and 59 s (71 atoms) on 16 vCPUs.", "r²SCAN single point, 5 runs: from 27 s (8 atoms, 2,160 k-points) to 2.5 min (71 atoms, 240 k-points) on 16 vCPUs, summing to 5.6 min.", "r²SCAN single point (8 atoms, 243 k-points): 9 s on 4 vCPUs (AMD EPYC).", "Together these used 2.0 vCPU-hours.", "Its runs, timed or not, include those on the perfect crystal, but not any shared ones behind its element's energy."]}}